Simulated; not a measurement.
{"formula": "Ag3Hg2In3Te8", "space_group": "P-4", "property": "Bader charges", "method": {"name": "r²SCAN+rVV10, with Bader's analysis of the density", "program": "our DFT code", "known_error": "In our tests on over 100 crystals, our DFT code's and VASP's mean charges of an element differed by 0.01 e in the median, and by about 0.3 e at most, in perchlorates, where our DFT code's match a calculation with all the electrons."}, "notes": ["Sites are numbered by element in the order of the structure's list, and are given only where an element's atoms differ by 0.05 e or more.", "A Bader charge is not an oxidation state: in a salt it's usually smaller, and in an alloy it also counts how the atoms share the space.", "Our own script averages the atoms' charges, and gives any maximum of the density on a bond between two like atoms of a non-metal or metalloid to those atoms.", "The values leave out spin–orbit coupling.", "The remaining notes are on the crystal's structure and ground state.", "The ground state's band edges weren't searched for again with spin–orbit coupling, so its gap with that may be too wide. The ground state's two gaps alone don't show whether spin–orbit coupling has inverted the bands.", "r²SCAN+rVV10 puts Cu's and Ag's filled d levels too high, so such a compound's gap is typically 0.6 to 1.1 eV too narrow, and can close.", "With spin–orbit coupling a gap in r²SCAN+rVV10 is usually too narrow, unless the bands are inverted, so it needn't be nearer the real one than the gap without."], "structure": {"cell": {"a": 6.488, "c": 12.83}, "sites": [["Ag", "1a", 0, 0, 0], ["Ag", "2g", 0, 0.5, 0.2454], ["Hg", "1b", 0, 0, 0.5], ["Hg", "1d", 0.5, 0.5, 0.5], ["In", "1c", 0.5, 0.5, 0], ["In", "2g", 0, 0.5, 0.7504], ["Te", "4h", 0.2463, 0.2478, 0.1237], ["Te", "4h", 0.2452, 0.747, 0.3711]], "relaxed_in": "r²SCAN+rVV10", "starting_structure": "a calculated one from the Materials Project"}, "values": {"mean_charges_e": {"Ag": 0.14, "Hg": 0.17, "In": 0.83, "Te": -0.41}, "charges_of_unlike_sites_e": {"Te1": -0.49, "Te2": -0.33}, "mean_basin_volumes_Å3": {"Ag": 25.5, "Hg": 29.8, "In": 24.9, "Te": 41.2}}, "ground_state": {"method": "r²SCAN+rVV10", "program": "our DFT code", "energy_above_hull_meV_per_atom": 3, "magnetic_order": "none"}, "run_times": {"this_property": ["Our DFT code, r²SCAN+rVV10 single point with Bader charges (16 atoms, 64 k-points): 53 s on 4 vCPUs (AMD EPYC)."]}}